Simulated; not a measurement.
{"formula": "C13H13N3O2S", "space_group": "P-1", "property": "electric field gradients and quadrupole couplings", "method": {"name": "r²SCAN+rVV10", "program": "dft", "known_error": "In our tests on 74 crystals, 83 quadrupole couplings of various elements lay typically 10% from the measured ones, and within 25% four times in five, though small ones can be far off."}, "notes": ["The gradients are for atoms at rest. Vzz is the tensor's principal value of largest size. A coupling is the size of eQVzz/h, for the isotope's tabulated quadrupole moment Q (Stone, IAEA, INDC(NDS)-0833, 2021). A site's number counts its element's sites in the structure's order.", "Our tests had no ²H, and no ¹⁴N in a molecule. Where water or a CH₃, NH₃ or NH₄ group turns, a measured coupling is an average, and can be far smaller.", "The remaining notes are on the crystal's structure and ground state.", "In a crystal of molecules, the gap in r²SCAN+rVV10 was typically 35 to 45% narrower than by G₀W₀ in our tests."], "caution": "Some of these results are doubtful; see the notes after them.", "structure": {"cell": {"a": 8.666, "b": 9.744, "c": 9.6, "alpha": 60.38, "beta": 67.21, "gamma": 62.67}, "sites": [["C", "2i", 0.0846, 0.2939, 0.1538], ["C", "2i", 0.1718, 0.7552, 0.1123], ["C", "2i", 0.2103, 0.0005, 0.4042], ["C", "2i", 0.2165, 0.3393, 0.5392], ["C", "2i", 0.2287, 0.3567, 0.1254], ["C", "2i", 0.2282, 0.449, 0.5838], ["C", "2i", 0.2774, 0.0462, 0.5808], ["C", "2i", 0.2783, 0.5858, 0.1041], ["C", "2i", 0.2848, 0.1669, 0.6265], ["C", "2i", 0.3204, 0.7727, 0.6162], ["C", "2i", 0.3369, 0.8739, 0.669], ["C", "2i", 0.3621, 0.1147, 0.7553], ["C", "2i", 0.3679, 0.2346, 0.79], ["H", "2i", 0.0329, 0.6592, 0.7628], ["H", "2i", 0.0489, 0.3453, 0.0357], ["H", "2i", 0.0843, 0.8321, 0.0246], ["H", "2i", 0.0912, 0.7451, 0.2346], ["H", "2i", 0.1545, 0.3857, 0.4386], ["H", "2i", 0.1771, 0.5837, 0.5174], ["H", "2i", 0.2628, 0.8188, 0.0829], ["H", "2i", 0.3604, 0.5934, -0.0169], ["H", "2i", 0.3585, 0.6373, 0.6812], ["H", "2i", 0.3648, 0.5072, 0.1927], ["H", "2i", 0.3955, 0.8196, 0.7734], ["H", "2i", 0.4224, -0.0164, 0.8264], ["H", "2i", 0.4284, 0.1961, 0.8893], ["O", "2i", 0.155, 0.5033, 0.1426], ["O", "2i", 0.3868, 0.2921, 0.0846], ["N", "2i", 0.2131, 0.1098, 0.4465], ["N", "2i", 0.2561, 0.834, 0.4839], ["N", "2i", 0.3018, 0.3994, 0.7078], ["S", "2i", 0.1488, 0.0717, 0.2198]], "relaxed_in": "r²SCAN+rVV10", "starting_structure": "a measured one from the Crystallography Open Database"}, "values": {"sites": {"C1": {"Vzz_1e21_V_per_m2": 2.25, "asymmetry": 0.52}, "C2": {"Vzz_1e21_V_per_m2": 0.73, "asymmetry": 0.2}, "C3": {"Vzz_1e21_V_per_m2": 2.06, "asymmetry": 0.37}, "C4": {"Vzz_1e21_V_per_m2": 3.04, "asymmetry": 0.12}, "C5": {"Vzz_1e21_V_per_m2": 3.52, "asymmetry": 0.96}, "C6": {"Vzz_1e21_V_per_m2": 3.18, "asymmetry": 0.57}, "C7": {"Vzz_1e21_V_per_m2": 3.28, "asymmetry": 0.53}, "C8": {"Vzz_1e21_V_per_m2": 4.99, "asymmetry": 0.07}, "C9": {"Vzz_1e21_V_per_m2": 3.15, "asymmetry": 0.43}, "C10": {"Vzz_1e21_V_per_m2": 3.92, "asymmetry": 0.55}, "C11": {"Vzz_1e21_V_per_m2": 2.56, "asymmetry": 0.1}, "C12": {"Vzz_1e21_V_per_m2": 3.08, "asymmetry": 0.11}, "C13": {"Vzz_1e21_V_per_m2": 3.3, "asymmetry": 0.57}, "H1": {"Vzz_1e21_V_per_m2": 2.69, "asymmetry": 0.06, "isotope": "2H", "quadrupole_coupling_size_MHz": 0.186, "highest_NQR_line_MHz": 0.142}, "H2": {"Vzz_1e21_V_per_m2": 2.62, "asymmetry": 0.06, "isotope": "2H", "quadrupole_coupling_size_MHz": 0.181, "highest_NQR_line_MHz": 0.138}, "H3": {"Vzz_1e21_V_per_m2": 2.79, "asymmetry": 0.03, "isotope": "2H", "quadrupole_coupling_size_MHz": 0.193, "highest_NQR_line_MHz": 0.146}, "H4": {"Vzz_1e21_V_per_m2": 2.81, "asymmetry": 0.04, "isotope": "2H", "quadrupole_coupling_size_MHz": 0.194, "highest_NQR_line_MHz": 0.148}, "H5": {"Vzz_1e21_V_per_m2": 2.84, "asymmetry": 0.04, "isotope": "2H", "quadrupole_coupling_size_MHz": 0.197, "highest_NQR_line_MHz": 0.149}, "H6": {"Vzz_1e21_V_per_m2": 2.73, "asymmetry": 0.08, "isotope": "2H", "quadrupole_coupling_size_MHz": 0.189, "highest_NQR_line_MHz": 0.145}, "H7": {"Vzz_1e21_V_per_m2": 2.82, "asymmetry": 0.02, "isotope": "2H", "quadrupole_coupling_size_MHz": 0.195, "highest_NQR_line_MHz": 0.147}, "H8": {"Vzz_1e21_V_per_m2": 2.75, "asymmetry": 0.06, "isotope": "2H", "quadrupole_coupling_size_MHz": 0.19, "highest_NQR_line_MHz": 0.146}, "H9": {"Vzz_1e21_V_per_m2": 2.63, "asymmetry": 0.05, "isotope": "2H", "quadrupole_coupling_size_MHz": 0.182, "highest_NQR_line_MHz": 0.139}, "H10": {"Vzz_1e21_V_per_m2": 2.69, "asymmetry": 0.07, "isotope": "2H", "quadrupole_coupling_size_MHz": 0.186, "highest_NQR_line_MHz": 0.143}, "H11": {"Vzz_1e21_V_per_m2": 2.83, "asymmetry": 0.09, "isotope": "2H", "quadrupole_coupling_size_MHz": 0.196, "highest_NQR_line_MHz": 0.151}, "H12": {"Vzz_1e21_V_per_m2": 2.79, "asymmetry": 0.07, "isotope": "2H", "quadrupole_coupling_size_MHz": 0.193, "highest_NQR_line_MHz": 0.148}, "H13": {"Vzz_1e21_V_per_m2": 2.76, "asymmetry": 0.06, "isotope": "2H", "quadrupole_coupling_size_MHz": 0.191, "highest_NQR_line_MHz": 0.146}, "O1": {"Vzz_1e21_V_per_m2": 14.9, "asymmetry": 0.37, "isotope": "17O", "quadrupole_coupling_size_MHz": 9.21, "highest_NQR_line_MHz": 2.69}, "O2": {"Vzz_1e21_V_per_m2": -14.5, "asymmetry": 0.05, "isotope": "17O", "quadrupole_coupling_size_MHz": 8.97, "highest_NQR_line_MHz": 2.69}, "N1": {"Vzz_1e21_V_per_m2": -8.88, "asymmetry": 0.06, "Vzz_axis": "at 58° to its shortest bond (to C)", "isotope": "14N", "quadrupole_coupling_size_MHz": 4.39, "highest_NQR_line_MHz": 3.35}, "N2": {"Vzz_1e21_V_per_m2": -9.01, "asymmetry": 0.14, "Vzz_axis": "at 56° to its shortest bond (to C)", "isotope": "14N", "quadrupole_coupling_size_MHz": 4.45, "highest_NQR_line_MHz": 3.5}, "N3": {"Vzz_1e21_V_per_m2": -9.86, "asymmetry": 0.37, "Vzz_axis": "at 58° to its shortest bond (to C)", "isotope": "14N", "quadrupole_coupling_size_MHz": 4.87, "highest_NQR_line_MHz": 4.11}, "S": {"Vzz_1e21_V_per_m2": -22.8, "asymmetry": 0.85, "isotope": "33S", "quadrupole_coupling_size_MHz": 38.2, "highest_NQR_line_MHz": 21.3}}}, "ground_state": {"method": "r²SCAN+rVV10", "program": "dft", "energy_above_hull_meV_per_atom": 228, "magnetic_order": "none"}, "notes_on_the_results": {"notes": ["By Löwdin's projections, N1's p orbital along the axis of Vzz holds 1.60 electrons, and the two across it 1.17 each on average; N2's p orbital along the axis of Vzz holds 1.61 electrons, and the two across it 1.15 each on average; N3's p orbital along the axis of Vzz holds 1.62 electrons, and the two across it 1.13 each on average. These counts move charge from anions to cations, so they compare only between sites with like neighbours, and to about 0.03 electron. In our tests such counts followed large changes of a gradient, but not always those of about 10%.", "Where the asymmetry is near 1, Vzz's sign and axis say little.", "The remaining notes are on the crystal's structure and ground state.", "Its volume ends 8% smaller than in the measured structure from which it began. The calculation leaves out thermal and zero-point expansion."]}, "run_times": {"this_property": ["r²SCAN+rVV10 single point with electric field gradients (64 atoms, 80 k-points): 23 s on 16 vCPUs (AMD EPYC).", "r²SCAN+rVV10 single point (64 atoms, 80 k-points): 48 s on 16 vCPUs (AMD EPYC).", "Together these used 19 vCPU-minutes."]}}